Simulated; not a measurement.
{"formula": "Sc3NpS6", "space_group": "P2_1/m", "property": "Bader charges", "method": {"name": "r²SCAN, with Bader's analysis of the density", "program": "our DFT code", "known_error": "In our tests on over 100 crystals, our DFT code's and VASP's mean charges of an element differed by 0.01 e in the median, and by about 0.3 e at most, in perchlorates, where our DFT code's match a calculation with all the electrons."}, "notes": ["Sites are numbered by element in the order of the structure's list, and are given only where an element's atoms differ by 0.05 e or more.", "A Bader charge is not an oxidation state: in a salt it's usually smaller, and in an alloy it also counts how the atoms share the space.", "Our own script averages the atoms' charges, and gives any maximum of the density on a bond between two like atoms of a non-metal or metalloid to those atoms.", "The values leave out spin–orbit coupling.", "The remaining notes are on the crystal's structure and ground state.", "A partly filled 5f shell has several states in r²SCAN, and a calculation can end in one that is up to 0.1 eV per atom above the lowest, with another gap and another ranking of the magnetic orders.", "The ground state's moments on neptunium are the spins alone, without the orbital moments that spin–orbit coupling brings. The real moments on neptunium, and their order, may be quite different, or they may vanish.", "r²SCAN puts the filled 5f levels of neptunium too high and the empty ones too low, so the real gap may be much wider than r²SCAN's.", "The ground state's two gaps alone don't show whether spin–orbit coupling has inverted the bands.", "With spin–orbit coupling a gap in r²SCAN is usually too narrow, unless the bands are inverted, so it needn't be nearer the real one than the gap without.", "r²SCAN can choose the wrong magnetic order, or give one to a crystal that really has none."], "caution": "The crystal's structure or ground state is in some doubt; see the notes after the results.", "values": {"mean_charges_e": {"Sc": 1.88, "Np": 1.88, "S": -1.25}, "charges_of_unlike_sites_e": {"S1": -1.22, "S2": -1.29, "S3": -1.24, "S4": -1.29, "S5": -1.22, "S6": -1.27}, "mean_basin_volumes_Å3": {"Sc": 10.3, "Np": 19.7, "S": 26.1}}, "structure": {"cell": {"a": 10.67, "b": 3.797, "c": 10.841, "beta": 109.45}, "sites": [["Sc", "2e", 0.0532, 0.25, 0.1633], ["Sc", "2e", 0.3411, 0.25, 0.9111], ["Sc", "2e", 0.8218, 0.25, 0.4999], ["Np", "2e", 0.446, 0.25, 0.3011], ["S", "2e", 0.0239, 0.25, 0.3874], ["S", "2e", 0.1091, 0.25, 0.9434], ["S", "2e", 0.3772, 0.25, 0.5371], ["S", "2e", 0.5816, 0.25, 0.9123], ["S", "2e", 0.7019, 0.25, 0.2496], ["S", "2e", 0.7729, 0.25, 0.7321]], "relaxed_in": "r²SCAN", "starting_structure": "a calculated one from the Alexandria database"}, "ground_state": {"method": "r²SCAN", "program": "our DFT code", "energy_above_hull_meV_per_atom": 15, "magnetic_order": "ferromagnetic", "kind_of_order_is_decided_in_this_method": false}, "notes_on_the_results": {"notes": ["The remaining notes are on the crystal's structure and ground state.", "The magnetic order is undecided, since the lowest states are too close to rank with confidence."]}, "run_times": {"this_property": ["Our DFT code, r²SCAN single point with Bader charges (20 atoms, 100 k-points, spin-polarised): 96 s on 16 vCPUs (Intel Xeon)."]}}